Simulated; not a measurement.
{"formula": "Ni16GeP5", "space_group": "P-1", "property": "relaxed structure and formation energy", "method": {"name": "r²SCAN", "program": "dft", "known_error": "On compounds other than oxides and halides in our tests, it missed measured formation enthalpies by 0.06 eV per atom and volumes by 1.6% on average. Its competing phases and elements may have used any of our builds. Put on one zero, their energies agreed within 0.13 meV per atom in nine of ten, but about one magnetic run in fifty ended in another state."}, "notes": ["A learned potential took the relaxation's first steps, and DFT finished it. No distortion of lower symmetry was looked for, except any that an order of spins or orbitals brings, so the crystal may be unstable against one.", "The hull is built from a list of measured and predicted phases of these elements, in the same method. Most of those were relaxed by a learned potential and then loosely by DFT, which in a few left the potential's cell as it was.", "In our tests the cohesive energies of 22 transition metals missed by 0.4 eV per atom on average, and a compound carries its elements' errors in proportion.", "The states at the Fermi level are averaged over about 0.1 eV.", "A label such as Ni1 counts that element's sites, in the structure's order.", "The formation energy is relative to ferromagnetic fcc Ni, diamond Ge and black P (measured enthalpies usually start from red P or else from white P, which lies higher).", "Our list of phases has no other structure of this formula, so none was compared.", "The relaxed crystal is itself among the listed phases, one from the Materials Project."], "values": {"formation_energy_eV_per_atom": -0.441, "energy_above_hull_meV_per_atom": 0, "cohesive_energy_eV_per_atom": 4.77, "band_gap_eV": 0.0, "states_at_fermi_level_per_eV_per_atom": 0.46, "unenhanced_sommerfeld_coefficient_mJ_per_K2_per_mol_of_atoms": 1.09, "density_g_per_cm3": 8.24, "volume_Å3_per_atom": 10.69, "magnetic_order": "none", "dimensions_of_bonding": 3, "is_polar": false, "nearest_neighbours_Å": {"Ni–P": 2.17, "Ni–Ge": 2.37}, "neighbours": {"Ni1": "3 P (1 at 2.22, 1 at 2.27 and 1 at 2.68 Å), 1 Ge at 2.46 Å and 8 Ni at 2.46 to 2.65 Å", "Ni2": "2 P at 2.17 and 2.29 Å, 1 Ge at 2.37 Å and 8 Ni at 2.45 to 2.76 Å", "Ni3": "3 P (1 at 2.20, 1 at 2.25 and 1 at 2.49 Å), 9 Ni at 2.45 to 2.86 Å and 1 Ge at 2.52 Å", "Ni4": "4 P at 2.19 to 2.48 Å and 8 Ni at 2.45 to 2.65 Å [NiP₄ tetrahedron, uneven bonds, angles 95 to 116°]", "Ni5": "2 P at 2.17 Å (114° apart), 1 Ge at 2.39 Å and 9 Ni at 2.47 to 2.67 Å", "Ni6": "3 P (1 at 2.21, 1 at 2.22 and 1 at 2.48 Å), 8 Ni at 2.47 to 2.72 Å and 1 Ge at 2.53 Å", "Ni7": "4 P at 2.17 to 2.56 Å and 9 Ni at 2.45 to 2.86 Å [NiP₄ tetrahedron, uneven bonds, angles 93 to 122°]", "Ni8": "3 P (1 at 2.29, 1 at 2.33 and 1 at 2.59 Å), 10 Ni at 2.56 to 2.81 Å and 1 Ge at 2.64 Å", "Ge": "12 Ni at 2.37 to 2.64 Å [icosahedron]", "P1": "8 Ni at 2.19 to 2.31 Å [PNi₈ cube]", "P2 and P3": "10 Ni at 2.17 to 2.68 Å"}, "lowest_mixture_of_other_formulas": [{"formula": "Ni3P", "space_group": "I-4", "share_of_atoms": 0.424, "formation_energy_eV_per_atom": -0.438, "structure_is_from": "the Materials Project"}, {"formula": "Ni5GeP", "space_group": "P4/mmm", "share_of_atoms": 0.318, "formation_energy_eV_per_atom": -0.394, "structure_is_from": "Alexandria"}, {"formula": "Ni12P5", "space_group": "I4/m", "share_of_atoms": 0.258, "formation_energy_eV_per_atom": -0.485, "structure_is_from": "the Materials Project"}], "energy_above_that_mixture_meV_per_atom": -5}, "structure": {"cell": {"a": 6.52, "b": 6.643, "c": 6.7, "alpha": 98.89, "beta": 102.54, "gamma": 119.28}, "sites": [["Ni", "2i", 0.009, 0.6994, 0.1677], ["Ni", "2i", 0.0388, 0.6994, 0.8017], ["Ni", "2i", 0.1726, 0.1281, 0.4044], ["Ni", "2i", 0.2071, 0.5127, 0.6005], ["Ni", "2i", 0.2803, 0.1345, 0.8016], ["Ni", "2i", 0.393, 0.421, 0.1482], ["Ni", "2i", 0.4124, 0.7704, 0.39], ["Ni", "2i", 0.4357, 0.0509, 0.1615], ["Ge", "1a", 0, 0, 0], ["P", "1h", 0.5, 0.5, 0.5], ["P", "2i", 0.1713, 0.8338, 0.5316], ["P", "2i", 0.3305, 0.6691, 0.9955]], "relaxed_in": "r²SCAN", "before_relaxation": {"source": "a calculated one from the Materials Project", "space_group": "P-1", "cell": {"a": 6.522, "b": 6.617, "c": 6.698, "alpha": 98.74, "beta": 102.54, "gamma": 119.2}, "sites": [["Ni", "2i", 0.0163, 0.6962, 0.1628], ["Ni", "2i", 0.0471, 0.7071, 0.7994], ["Ni", "2i", 0.1742, 0.1246, 0.3974], ["Ni", "2i", 0.2059, 0.5049, 0.6023], ["Ni", "2i", 0.2799, 0.143, 0.7985], ["Ni", "2i", 0.3858, 0.4172, 0.1484], ["Ni", "2i", 0.4142, 0.7715, 0.3941], ["Ni", "2i", 0.4441, 0.0555, 0.1637], ["Ge", "1a", 0, 0, 0], ["P", "1h", 0.5, 0.5, 0.5], ["P", "2i", 0.1728, 0.8356, 0.5313], ["P", "2i", 0.3303, 0.6696, 0.9985]]}}, "notes_on_the_results": {"notes": ["Through its 2 to 4 P, each Ni shares edges with 2 to 7 Ni, and corners with 14 to 21 Ni (Ni–P–Ni 61 to 180°). That count leaves out Ge.", "No lower state came from starting with parallel spins."]}, "run_times": {"relaxation_and_ground_state": ["The learned potential PET-OMat, first guess at the structure, which DFT may not use (22 atoms): 22 s on 4 vCPUs (AMD EPYC).", "r²SCAN single point, 5 runs (22 atoms): from 20 s (180 k-points, spin-polarised, light settings) to 71 s (448 k-points) on 16 vCPUs, summing to 3.4 min.", "r²SCAN relaxation (22 atoms, 180 k-points, 6 steps): 98 s on 16 vCPUs (Intel Xeon).", "r²SCAN single point with band energies (22 atoms, 6×6×6 k-mesh, bands at 484 k-points): 66 s on 16 vCPUs (Intel Xeon).", "Together these used 1.7 vCPU-hours."]}}